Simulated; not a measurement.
{"formula": "AuP10", "space_group": "P-1", "property": "surface energy and band edges", "of": {"face": "(1 0 0)", "termination": "2 P, with 2 P at 0.80 Å and AuP at 1.18 Å beneath it as cut"}, "method": {"name": "r²SCAN+rVV10 on a slab, with HSE06 for the band edges that are marked so", "program": "dft", "known_error": "In our tests on ten faces, ionisation energies were on average 0.4 eV off in HSE06 and 0.8 in r²SCAN, and up to 1.1 and 1.7 too low (MgO), and seven faces' affinities 0.3 and 0.4 eV off on average, and up to 0.9 and 1.2; the surface energy is untested."}, "notes": ["Layers, chains or molecules can stay where the learned potential left them, with forces under the limit, so the outer atoms' moves are unsure.", "The cut breaks 3.1 Au–P (2.39 Å) bonds per nm², for the two new faces together.", "The slab is bare and stoichiometric. A learned potential (PET-OMat) chose its cut and starting positions, from which r²SCAN+rVV10 relaxed it, with its middle held. A reconstruction may have been missed.", "The values leave out spin–orbit coupling."], "caution": "The crystal's structure or ground state is in some doubt; see the notes after the results.", "structure": {"cell": {"a": 7.367, "b": 11.62, "c": 11.958, "alpha": 67.71, "beta": 83.21, "gamma": 83.88}, "sites": [["Au", "2i", 0.2291, 0.1264, 0.464], ["Au", "2i", 0.2248, 0.8258, 0.7619], ["P", "2i", 0.0625, 0.3158, 0.9173], ["P", "2i", 0.0618, 0.5446, 0.6893], ["P", "2i", 0.0722, 0.826, 0.4589], ["P", "2i", 0.0794, 0.0985, 0.1936], ["P", "2i", 0.1699, 0.8941, 0.2609], ["P", "2i", 0.1791, 0.1242, 0.0029], ["P", "2i", 0.1741, 0.6268, 0.4992], ["P", "2i", 0.1892, 0.3532, 0.7316], ["P", "2i", 0.2276, 0.4325, 0.9754], ["P", "2i", 0.2387, 0.6039, 0.7945], ["P", "2i", 0.2538, 0.2062, 0.2442], ["P", "2i", 0.2525, 0.9002, 0.54], ["P", "2i", 0.4717, 0.9033, 0.2648], ["P", "2i", 0.4878, 0.4296, 0.2936], ["P", "2i", 0.4744, 0.635, 0.5117], ["P", "2i", 0.4813, 0.1442, 0.0066], ["P", "2i", 0.4955, 0.6538, 0.0604], ["P", "2i", 0.4956, 0.1631, 0.5364], ["P", "2i", 0.4983, 0.8901, 0.8001], ["P", "2i", 0.4938, 0.3712, 0.7486]], "relaxed_in": "r²SCAN+rVV10", "starting_structure": "a guess, made by putting other elements into another crystal's structure, and relaxing or resizing it with learned potentials", "slab": {"atoms": 132, "thickness_A": 21.9, "surface_cell": {"a": 11.62, "b": 13.14, "gamma": 122.6}}}, "values": {"surface_energy_J_per_m2": 0.3, "ionisation_energy_eV": 4.98, "electron_affinity_eV": 3.92, "ionisation_energy_hse06_eV": 5.18, "electron_affinity_hse06_eV": 3.66, "gap_at_face_eV": 1.06, "tensile_surface_stress_averaged_over_directions_N_per_m": -0.3, "outer_atoms_move_out_from_slab_middle_A": {"P": {"least": -0.05, "greatest": 0.09}}}, "ground_state": {"method": "r²SCAN+rVV10", "program": "dft", "energy_above_hull_meV_per_atom": 8, "magnetic_order": "none"}, "notes_on_the_results": {"notes": ["The remaining notes are on the crystal's structure and ground state.", "At its size, the gap in r²SCAN+rVV10 is typically 20 to 40% too narrow, by our tests, and can be under half the real one."]}, "run_times": {"this_property": ["The learned potential PET-OMat, first guess at the structure, which DFT may not use (44 atoms): 11 s on 4 vCPUs (AMD EPYC).", "The learned potential PET-OMat, screening and relaxations of candidate slabs, 4 runs: from 6 s (at most 128 atoms) to 7.6 min (at most 128 atoms, 12 faces) on 16 vCPUs, summing to 14 min.", "r²SCAN+rVV10 relaxation in a fixed cell, 6 runs (cell with vacuum, 6 steps): from 64 s (88 atoms, 4 k-points) to 3.4 min (176 atoms, 4 k-points) on 16 vCPUs, summing to 12 min.", "r²SCAN+rVV10 single point, 12 runs: from 9 s (44 atoms, 18 k-points) to 1.9 min (176 atoms, 4 k-points, cell with vacuum) on 16 vCPUs, summing to 10 min.", "r²SCAN+rVV10 single point with band energies, 5 runs: from 12 s (44 atoms, 12 k-points, bands at 1 k-point) to 6.3 min (176 atoms, 4 k-points, bands at 14 k-points, cell with vacuum) on 16 vCPUs, summing to 15 min.", "HSE06 single point with band energies (44 atoms, 8 k-points, bands at 6 k-points): 44 s on 32 vCPUs (AMD EPYC).", "HSE06 single point, 3 runs (cell with vacuum): from 99 s to 3.2 min (both of those: 88 atoms, 2 k-points) on 16 vCPUs (Intel Xeon), summing to 7.7 min.", "Together these used 16 vCPU-hours.", "These runs were for 3 cuts of its faces together."]}}